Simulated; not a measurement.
{"formula": "CeYPt2", "space_group": "Amm2", "property": "plasma frequency and Fermi velocity", "method": {"name": "r²SCAN", "program": "The DFT code and BoltzTraP2 26.3.1", "known_error": "In our tests on 28 metals, its plasma frequencies missed the measured ones by 13% in the median and were mostly too high, most of all in the magnets Fe and FeSn, at 1.7 and 2.6 times the measured."}, "notes": ["BoltzTraP2 interpolated the bands from 6177 irreducible k-points. The sums over the Fermi surface are at 300 K, without spin–orbit coupling. The plasma frequency is Drude's, unscreened. All electrons are taken to have one mean free path λ, which isn't calculated. Correlations that make electrons heavier are left out.", "These are the figures of the magnetic order that is given, and can change much with that order.", "Where Ce's 4f states lie at the Fermi level, their correlation can make the real velocity and plasma frequency far lower.", "The remaining notes are on the crystal's structure and ground state.", "r²SCAN leaves the 4f electron of trivalent Ce at the Fermi level, which can make an insulator a metal. A partly filled 4f shell has several states in r²SCAN, and a calculation can end in one that is up to 0.1 eV per atom above the lowest.", "r²SCAN can give a metal moments that are too large, or that the real one lacks, and can choose the wrong order."], "values": {"plasma_frequency_eV": 3.48, "rms_fermi_velocity_1e5_m_per_s": 3.44, "resistivity_times_mean_free_path_1e-16_ohm_m2": 16.0, "lowest_plasma_frequency_eV": 2.79, "highest_plasma_frequency_eV": 3.91, "resistivity_times_mean_free_path_along_best_axis_1e-16_ohm_m2": 12.9, "resistivity_times_mean_free_path_along_worst_axis_1e-16_ohm_m2": 22.8}, "structure": {"cell": {"a": 4.494, "b": 3.835, "c": 10.659}, "sites": [["Ce", "2a", 0, 0, 0], ["Y", "2b", 0.5, 0, 0.2752], ["Pt", "2a", 0, 0, 0.7279], ["Pt", "2b", 0.5, 0, 0.5494]], "relaxed_in": "r²SCAN", "starting_structure": "a calculated one from the Alexandria database"}, "ground_state": {"method": "r²SCAN", "program": "dft", "energy_above_hull_meV_per_atom": 7, "magnetic_order": "antiferromagnetic"}, "notes_on_the_results": {"notes": ["The plasma frequency is 3.91 eV along a, 3.63 along b and 2.79 along c, with a root mean square of 3.48. On their own k-mesh, these sums have 0.90 states per eV and atom at the Fermi level.", "The resistivity times λ is 12.9 × 10⁻¹⁶ Ω m² along a, 15.2 along b and 22.8 along c, with a harmonic mean of 16.0."]}, "run_times": {"this_property": ["r²SCAN single point with band energies, 22 runs (8 atoms, 1,280 k-points, spin-polarised): from 34 s (bands at 126 k-points) to 95 s (bands at 320 k-points) on 16 vCPUs (AMD EPYC), summing to 20 min.", "BoltzTraP2, band interpolation and Boltzmann transport, 4 runs (8 atoms, 12 bands): from 3 s (126 irreducible k-points) to 25 s (2,255 irreducible k-points) on 4 vCPUs, summing to 42 s.", "BoltzTraP2, band interpolation and Boltzmann transport (8 atoms, 12 bands, 6,177 irreducible k-points): 93 s on 32 vCPUs (AMD EPYC).", "Together these used 6.3 vCPU-hours."]}}